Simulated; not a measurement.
{"formula": "Na4HgBi2", "space_group": "R-3m", "property": "refractive index and optical absorption", "method": {"name": "r²SCAN+rVV10 by independent particles, moved to HSE06's gap, without excitons, local fields, phonons or spin–orbit coupling", "program": "dft", "known_error": "In our test on PbTe, whose gap spin–orbit coupling nearly closes, this method falsely made it a solar cell of 28% efficiency."}, "notes": ["If p, d or f levels of Hg and Bi form a band edge, spin–orbit coupling mixes them, which can brighten a weak or forbidden transition, though not one that parity forbids, and can shrink the spread between polarisations.", "The onsets share the error of HSE06's gap. In our tests on 56 compounds of Tl, Pb or Bi, HSE06 without spin–orbit coupling missed the measured gap by 0.5 eV on average, and was usually too wide.", "The remaining notes are on the crystal's structure and ground state.", "Without spin–orbit coupling, the gap in r²SCAN+rVV10 of a compound of Pb, Bi or Po can be far wider than the real one, as it is in PbTe and Bi₂Te₃.", "With spin–orbit coupling a gap in r²SCAN+rVV10 is usually too narrow, so it needn't be nearer the real one than the gap without."], "caution": "Some of these results are doubtful; see the notes after them.", "values": {"refractive_index_at_long_wavelengths": 2.92, "electronic_permittivity": 8.78, "refractive_index_at_589_nm": 4.03, "refractive_index_at_589_nm_by_polarisation": {"across c": 2.67, "along c": 6.77}, "birefringence_at_long_wavelengths": 1.092, "birefringence_at_589_nm": 4.107, "abbe_number": null, "onset_of_direct_absorption_at_1_per_μm_eV": 1.05, "onset_above_band_gap_eV": 0.52, "onset_of_direct_absorption_at_10_per_μm_eV": 1.88, "direct_absorption_at_589_nm_per_μm": 24, "efficiency_of_an_ideal_solar_cell_0.5_μm_thick_by_direct_absorption_percent": 11.2}, "structure": {"cell": {"a": 5.45, "c": 28.389}, "sites": [["Na", "6c", 0, 0, 0.2105], ["Na", "6c", 0, 0, 0.3987], ["Hg", "3a", 0, 0, 0], ["Bi", "6c", 0, 0, 0.0965]], "relaxed_in": "r²SCAN+rVV10", "starting_structure": "a calculated one from the Alexandria database"}, "ground_state": {"method": "r²SCAN+rVV10", "program": "dft", "energy_above_hull_meV_per_atom": 51, "magnetic_order": "none"}, "notes_on_the_results": {"notes": ["Spin–orbit coupling takes much of HSE06's gap, so this spectrum, which lacks it, may be far from the real one.", "Every transition is moved up by 0.17 eV, which makes the least direct gap 0.77 eV, as in HSE06. The band gap in HSE06 is 0.53 eV, and without phonons nothing is absorbed between the two.", "The transition across r²SCAN+rVV10's least direct gap, at Γ, is forbidden or nearly so: its Kane energy 2|p|²/m is under 0.01 eV. The first transition at that point whose mean Kane energy is 1 eV or more lies 0.28 eV higher.", "Some polarisation reaches 1 per μm at 1.03 eV, and at 1.26 eV all of them do, a spread of 0.23 eV. By axis, it is first reached at 1.03 eV across c and 1.26 eV along c.", "Up to 8 eV, the mean ε₂, smoothed by 0.1 eV, has peaks of 14 at 2.2 eV, 12 at 2.9 eV, 16 at 3.8 eV and 4.5 at 5.7 eV.", "Light of 589 nm lies above the direct gap, so the index there is the real part of a complex one, which we haven't tested and which can change fast with the wavelength. The mean index doesn't rise from 656 nm to 486, where it is 3.68 and 3.21, so it has no Abbe number.", "The mean indices, the absorption, its onsets and the efficiency are from n and k averaged over the three principal polarisations, whose permittivities are the eigenvalues of the complex tensor. The electronic permittivity is the mean of those eigenvalues in the static limit, and so needn't be the mean index squared. At 589 nm the three polarisations have indices of 2.67, 2.67 and 6.77, and coefficients 4πk/λ of 11, 11 and 50 per μm. Where the polarisations differ much, a real film or powder can be far from their mean, depending on its grains' size and orientation.", "Sunlight (AM1.5G) offers 65.9 mA/cm² above the band gap of 0.53 eV, of which a film 500 nm thick on a mirror, with no reflection at its front, absorbs 47.3 by direct transitions. With only the radiative loss of a perfect absorber with that gap, a film's efficiency would be 11.2%.", "Spin–orbit coupling, which is left out, leaves little or no band gap, and may move the onsets too. A solar cell's efficiency could be far from this one."]}, "run_times": {"this_property": ["HSE06 single point with band energies (7 atoms, 64 k-points, bands at 3 k-points): 24 s on 16 vCPUs (Intel Xeon).", "r²SCAN+rVV10 single point with independent-particle optics (7 atoms, 196 k-points, 85 bands, k·p interpolation between the k-points): 79 s on 4 vCPUs (Intel Xeon).", "r²SCAN+rVV10 single point with independent-particle optics (7 atoms, 196 k-points, 1 k-point for the optics, 13 empty bands): 41 s on 4 vCPUs (Intel Xeon).", "Together these used 14 vCPU-minutes."]}}